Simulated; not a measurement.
{"formula": "Zr2CN", "space_group": "R-3m", "property": "optical response and colour of a metal", "method": {"name": "r²SCAN", "program": "dft", "known_error": "In our tests on 21 metals, its reflectance near 633 nm missed the measured one by 4 percentage points in the median, but by 19 to 28 in copper, TiN and AuAl₂, and in an earlier test by 38 in VN."}, "notes": ["The spectrum is that of independent particles, without local fields or spin–orbit coupling. The free electrons' damping isn't calculated, but taken as 0.1 eV. The transitions between bands are smeared by 0.1 eV, and their lifetimes, which would smooth peaks and dips, are left out.", "A reflectance is a flat surface's at normal incidence, and the colour is that of its mirror reflection in daylight. They and ε are means over polarisations. The film is free-standing and has that mean ε, and the sunlight is AM1.5G. The sphere is far smaller than the wavelength, and a value for a range is a mean over photon energy. The dip is the lowest clear local minimum from 390 to 750 nm, and its place is only rough.", "The lowest plasmon is taken as the first energy at which ε₁ rises through zero with an ε₂ under 2, or under 5 if that zero is sharp. The strongest peak of energy loss can lie far higher. Over 8 eV ε₁ often grazes zero, so the plasmon can be many eV wide, and another zero could have counted. Its energy hasn't been tested against measurement."], "caution": "The crystal's structure or ground state is in some doubt; see the notes after the results.", "values": {"unscreened_plasma_energy_of_free_electrons_eV": 6.55, "least_unscreened_plasma_energy_over_polarisations_eV": 6.38, "polarisation_of_plasmon_and_onset": "none, as they are those of the mean ε", "lowest_plasmon_eV": 15.28, "interband_onset_eV": null, "reflectance_percent": {"450 nm": 23, "550 nm": 17, "633 nm": 38, "650 nm": 44}, "permittivity_at_633_nm": {"ε1": -1.5, "ε2": 3.4}, "dip_in_reflectance": {"wavelength_nm": 530, "reflectance_percent": 16}, "interband_ε2": {"0.5 eV": 2.4, "0.75 eV": 2.5, "1 eV": 2.8, "1.25 eV": 1.7, "1.5 eV": 2.8, "2 eV": 2.8, "3 eV": 5.8, "5 eV": 8.8}, "plasmonic_quality_−ε1/ε2_at_633_nm": 0.45, "colour_CIELAB": {"L*": 53, "a*": 24, "b*": -3, "C*": 24}, "sunlight_absorbed_by_an_opaque_piece_percent": 42, "daylight_through_a_10_nm_film_percent": 71, "width_of_hyperbolic_range_eV": 0.0, "absorption_of_a_small_sphere_in_water_um2_per_um3": {"400 to 700 nm": 23, "700 to 1350 nm": 12}, "mean_interband_ε2_from_800_to_2500_nm": 2.3}, "structure": {"cell": {"a": 3.288, "c": 16.118}, "sites": [["Zr", "6c", 0, 0, 0.2509], ["C", "3a", 0, 0, 0], ["N", "3b", 0, 0, 0.5]], "relaxed_in": "r²SCAN", "starting_structure": "a calculated one from the Materials Project"}, "ground_state": {"method": "r²SCAN", "program": "dft", "energy_above_hull_meV_per_atom": 8, "magnetic_order": "none"}, "notes_on_the_results": {"notes": ["The free electrons' plasma energy is 6.55 eV (6.6 across c and 6.4 along c). The mean ε₁ first rises through zero at 2.09 eV, but with an ε₂ of 3.2 that is too damped to count as a plasmon. With such a loss a zero counts only if its width is under a fifth of its energy, and this one's width is 0.60 eV. The lowest zero that is sharp, or has little loss, is the plasmon at 15.28 eV.", "Up to 8 eV, the mean ε₂ of the transitions between bands has local peaks of 3.6 at 0.9 eV and 11 at 5.4 eV. It is already over 1 at 0.3 eV, the lowest energy that is looked at, so no onset is given. A clear window, in which it stays under 1 just above the plasmon, is looked for only where the plasmon lies under 5 eV.", "At 633 nm, depending on the polarisation, it reflects 40% across c and 35% along c, a contrast of 5 points.", "Between 0.5 and 5 eV, a small sphere of it in water absorbs with its most prominent peak at 1.84 eV, where its cross-section for each volume is 55 μm² per μm³ and ε is −3.3 + 3.3i for the polarisation that absorbs most. The sphere's plasmon needs ε₁ near −3.5 and a small ε₂.", "From 7.27 eV to 8 eV, the highest that is looked at, ε₁ is negative for one polarisation and positive for another. But to count as hyperbolic it has to be larger in size than ε₂ in both, and no such range is 0.05 eV wide. Within that stretch it comes nearest at 7.48 eV, where ε is −0.68 + 8.3i across c and 0.85 + 7.5i along c.", "The remaining notes are on the crystal's structure and ground state.", "The crystal lies 8 meV per atom above another structure of this formula, one from our own calculations in space group I4_1/amd."]}, "run_times": {"this_property": ["r²SCAN single point with independent-particle optics (4 atoms, 1,323 k-points, 27 empty bands): 4.4 min on 4 vCPUs (AMD EPYC)."]}}